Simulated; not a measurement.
{"series": "CH3CNHCH2* → CH3CNHCH* + H*, on the clean faces of conductors", "what_changes": "the face", "about": "These values are gathered from the members' own records, and the series may have further members that aren't given here. A pair of members is compared in the methods that have both. The methods disagree on it if two put it in opposite orders, each by more than any stated margin, and it's otherwise too close to tell if one is within that margin. Signs are counted likewise. A percentage is null where the mean size is within the margin. Agreement between methods doesn't show that they're right.", "quantities": [{"quantity": "the reaction's energy, in eV", "methods_and_checks": ["Plane-wave PAW DFT. rev-vdW-DF2 made the structures and vibrations, from starts that learned potentials proposed, and r²SCAN+rVV10, optB88-vdW and RPBE are single points on those structures. optB88-vdW is close kin to rev-vdW-DF2, so their agreement shows little, and RPBE has no dispersion, so it binds large fragments too weakly. A star marks what is adsorbed. Each fragment is alone in its cell on a clean face, where a film that grows is crowded and rough. Energies are electronic, with no zero-point energy unless they say so. Against 9 binding energies of H, O and small molecules on Ru, Rh and Ir, derived from measurements, the mean absolute error was 0.33 eV (29% of the mean size) in rev-vdW-DF2, 0.49 (43%) in r²SCAN+rVV10, 0.33 (29%) in optB88-vdW and 0.29 (25%) in RPBE. In rev-vdW-DF2, all of them were too strong. RPBE's error is mostly that of NH₃ and two alkanes, which it binds too weakly or not at all. In rev-vdW-DF2, 7 differences between them of over 0.2 eV (0.61 on average) were 25% off, and 100% had the right sign. So rev-vdW-DF2 missed our pass mark (0.2 eV and 25%, with differences under 50% off and 85% right in sign). Trends between faces are barely tested. No measured case had a halogen, a precursor or a large ligand, or was on Mo or a compound."], "members": [{"member": "CoSi₂(110)", "rev-vdW-DF2": 0.19, "r²SCAN+rVV10": 0.08, "optB88-vdW": 0.25, "RPBE": 0.27}, {"member": "Ir(111)", "rev-vdW-DF2": -0.22, "r²SCAN+rVV10": -0.28, "optB88-vdW": -0.14, "RPBE": -0.11}, {"member": "Rh(111)", "rev-vdW-DF2": -0.22, "r²SCAN+rVV10": -0.27, "optB88-vdW": -0.19, "RPBE": -0.31}, {"member": "Ru(0001)", "rev-vdW-DF2": -0.2, "r²SCAN+rVV10": -0.17, "optB88-vdW": -0.22, "RPBE": -0.37}, {"member": "Ru(10-15)", "rev-vdW-DF2": -0.27, "r²SCAN+rVV10": -0.37, "optB88-vdW": -0.21, "RPBE": 0.02}], "agreement": {"margin": 0.05, "all methods but RPBE": {"on_each_member's_sign": {"agree": 5, "disagree": 0}, "on_each_pair's_order": {"agree": 4, "disagree": 1, "too_close_to_tell": 5}}, "all methods": {"on_each_member's_sign": {"agree": 4, "disagree": 0, "too_close_to_tell": 1}, "on_each_pair's_order": {"agree": 4, "disagree": 5, "too_close_to_tell": 1}}, "r²SCAN+rVV10 against rev-vdW-DF2": {"on_each_member's_sign": {"agree": 5, "disagree": 0}, "on_each_pair's_order": {"agree": 5, "disagree": 0, "too_close_to_tell": 5}, "mean_difference": -0.058, "mean_absolute_difference_as_percent_of_the_mean_size": 31.8, "mean_absolute_difference_in_changes_between_members_as_percent_of_their_mean_size": 35.1}, "optB88-vdW against rev-vdW-DF2": {"on_each_member's_sign": {"agree": 5, "disagree": 0}, "on_each_pair's_order": {"agree": 4, "disagree": 0, "too_close_to_tell": 6}, "mean_difference": 0.042, "mean_absolute_difference_as_percent_of_the_mean_size": 22.7, "mean_absolute_difference_in_changes_between_members_as_percent_of_their_mean_size": 24.5}, "RPBE against rev-vdW-DF2": {"on_each_member's_sign": {"agree": 4, "disagree": 0, "too_close_to_tell": 1}, "on_each_pair's_order": {"agree": 4, "disagree": 1, "too_close_to_tell": 5}, "mean_difference": 0.044, "mean_absolute_difference_as_percent_of_the_mean_size": 67.3, "mean_absolute_difference_in_changes_between_members_as_percent_of_their_mean_size": 119.1}}}, {"quantity": "the barrier, as the rise from the reactants to the highest of them, the top and the products, in eV", "methods_and_checks": ["Plane-wave PAW DFT. rev-vdW-DF2 made the structures and vibrations, from starts that learned potentials proposed, and r²SCAN+rVV10, optB88-vdW and RPBE are single points on those structures. optB88-vdW is close kin to rev-vdW-DF2, so their agreement shows little, and RPBE has no dispersion, so it binds large fragments too weakly. A star marks what is adsorbed. Each fragment is alone in its cell on a clean face, where a film that grows is crowded and rough. Energies are electronic, with no zero-point energy unless they say so. Against 15 barriers of small molecules on Ru, Rh, Ir and NiAl, derived from measurements (three are those of functionals that match molecular beams, one of them RPBE), the mean absolute error was 0.41 eV (46% of the mean size) in rev-vdW-DF2, 0.50 (55%) in r²SCAN+rVV10, 0.35 (39%) in optB88-vdW and 0.16 (18%) in RPBE. On average rev-vdW-DF2 put the 7 from the gas 0.56 eV (77%) too low, the 5 splittings on the surface 0.29 eV (31%) too low and the 3 recombinations 0.28 eV (22%) too high. In rev-vdW-DF2, 29 differences between them of over 0.2 eV (0.87 on average) were 58% off, and 86% had the right sign. So rev-vdW-DF2 missed our pass mark (0.2 eV and 25%, with differences under 50% off and 85% right in sign). RPBE met it. Trends between faces are barely tested. No measured case had a halogen, a precursor or a large ligand, or was on Mo or a silicide."], "members": [{"member": "CoSi₂(110)", "rev-vdW-DF2": 0.72, "r²SCAN+rVV10": 0.87, "optB88-vdW": 0.77, "RPBE": 0.74}, {"member": "Ir(111)", "rev-vdW-DF2": 0.49, "r²SCAN+rVV10": 0.44, "optB88-vdW": 0.6, "RPBE": 0.61}, {"member": "Rh(111)", "rev-vdW-DF2": 0.45, "r²SCAN+rVV10": 0.43, "optB88-vdW": 0.48, "RPBE": 0.36}, {"member": "Ru(0001)", "rev-vdW-DF2": 0.41, "r²SCAN+rVV10": 0.46, "optB88-vdW": 0.38, "RPBE": 0.24}, {"member": "Ru(10-15)", "rev-vdW-DF2": 0.51, "r²SCAN+rVV10": 0.44, "optB88-vdW": 0.61, "RPBE": 0.82}], "agreement": {"margin": 0.05, "all methods but RPBE": {"on_each_member's_sign": {"agree": 5, "disagree": 0}, "on_each_pair's_order": {"agree": 4, "disagree": 0, "too_close_to_tell": 6}}, "all methods": {"on_each_member's_sign": {"agree": 5, "disagree": 0}, "on_each_pair's_order": {"agree": 3, "disagree": 1, "too_close_to_tell": 6}}, "r²SCAN+rVV10 against rev-vdW-DF2": {"on_each_member's_sign": {"agree": 5, "disagree": 0}, "on_each_pair's_order": {"agree": 4, "disagree": 0, "too_close_to_tell": 6}, "mean_difference": 0.012, "mean_absolute_difference_as_percent_of_the_mean_size": 13.2, "mean_absolute_difference_in_changes_between_members_as_percent_of_their_mean_size": 79.4}, "optB88-vdW against rev-vdW-DF2": {"on_each_member's_sign": {"agree": 5, "disagree": 0}, "on_each_pair's_order": {"agree": 7, "disagree": 0, "too_close_to_tell": 3}, "mean_difference": 0.052, "mean_absolute_difference_as_percent_of_the_mean_size": 12.4, "mean_absolute_difference_in_changes_between_members_as_percent_of_their_mean_size": 51.5}, "RPBE against rev-vdW-DF2": {"on_each_member's_sign": {"agree": 5, "disagree": 0}, "on_each_pair's_order": {"agree": 6, "disagree": 1, "too_close_to_tell": 3}, "mean_difference": 0.038, "mean_absolute_difference_as_percent_of_the_mean_size": 27.5, "mean_absolute_difference_in_changes_between_members_as_percent_of_their_mean_size": 172.1}}}]}